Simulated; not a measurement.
{"formula": "LaNiIrGe2", "space_group": "P4/nmm", "property": "optical response and colour of a metal", "method": {"name": "r²SCAN", "program": "dft", "known_error": "In our tests on 21 metals, its reflectance near 633 nm missed the measured one by 4 percentage points in the median, but by 19 to 28 in copper, TiN and AuAl₂, and in an earlier test by 38 in VN."}, "notes": ["The spectrum is that of independent particles, without local fields or spin–orbit coupling. The free electrons' damping isn't calculated, but taken as 0.1 eV. The transitions between bands are smeared by 0.1 eV, and their lifetimes, which would smooth peaks and dips, are left out.", "A reflectance is a flat surface's at normal incidence, and the colour is that of its mirror reflection in daylight. They and ε are means over polarisations. The film is free-standing and has that mean ε, and the sunlight is AM1.5G. The sphere is far smaller than the wavelength, and a value for a range is a mean over photon energy.", "r²SCAN misplaces the f levels of La, so the transitions from or to them are unreliable.", "The lowest plasmon is taken as the first energy at which ε₁ rises through zero with an ε₂ under 2, or under 5 if that zero is sharp. The strongest peak of energy loss can lie far higher. Over 8 eV ε₁ often grazes zero, so the plasmon can be many eV wide, and another zero could have counted. Its energy hasn't been tested against measurement."], "values": {"unscreened_plasma_energy_of_free_electrons_eV": 3.77, "least_unscreened_plasma_energy_over_polarisations_eV": 2.17, "polarisation_of_plasmon_and_onset": "across c", "lowest_plasmon_eV": 15.59, "interband_onset_eV": null, "reflectance_percent": {"450 nm": 47, "550 nm": 48, "633 nm": 49, "650 nm": 48}, "permittivity_at_633_nm": {"ε1": 4.0, "ε2": 19}, "interband_ε2": {"0.5 eV": 45, "0.75 eV": 44, "1 eV": 26, "1.25 eV": 19, "1.5 eV": 16, "2 eV": 18, "3 eV": 11, "5 eV": 9.8}, "colour_CIELAB": {"L*": 75, "a*": 0, "b*": 2, "C*": 2}, "sunlight_absorbed_by_an_opaque_piece_percent": 48, "daylight_through_a_10_nm_film_percent": 26, "width_of_hyperbolic_range_eV": 0.0, "absorption_of_a_small_sphere_in_water_um2_per_um3": {"400 to 700 nm": 15, "700 to 1350 nm": 6.7}, "mean_interband_ε2_from_800_to_2500_nm": 29}, "structure": {"origin_choice": 2, "cell": {"a": 4.21, "c": 9.97}, "sites": [["La", "2c", 0.25, 0.25, 0.26], ["Ni", "2c", 0.25, 0.25, 0.6204], ["Ir", "2a", 0.75, 0.25, 0], ["Ge", "2b", 0.75, 0.25, 0.5], ["Ge", "2c", 0.25, 0.25, 0.8642]], "relaxed_in": "r²SCAN", "starting_structure": "a guess, made by putting other elements into another crystal's structure, and relaxing or resizing it with learned potentials"}, "ground_state": {"method": "r²SCAN", "program": "dft", "energy_above_hull_meV_per_atom": 0, "magnetic_order": "none"}, "notes_on_the_results": {"notes": ["The free electrons' plasma energy is 3.77 eV (4.4 across c and 2.2 along c). The plasmon is given for light polarised across c, where the crystal conducts best. That polarisation's ε₁ first rises through zero at 1.15 eV, but with an ε₂ of 18 that is too damped to count as a plasmon. The lowest zero that is sharp, or has little loss, is the plasmon at 15.59 eV.", "Up to 8 eV, the mean ε₂ of the transitions between bands has local peaks of 45 at 0.6 eV and 12 at 4.2 eV. For light polarised across c, the ε₂ of the transitions between bands is already over 1 at 0.3 eV, the lowest energy that is looked at, so no onset is given. A clear window, in which it stays under 1 just above the plasmon, is looked for only where the plasmon lies under 5 eV.", "At 633 nm, by axis, ε is 2.9 + 23i across c and 6.1 + 11i along c. Depending on the polarisation, it reflects 54% across c and 38% along c, a contrast of 15 points by the unrounded values.", "The absorption of a small sphere of it in water has no strong, clear peak between 0.5 and 5 eV, but rises to 50 μm² per μm³ by 5 eV. The sphere's plasmon needs ε₁ near −3.5 and a small ε₂.", "From 4.72 eV to 5.50 eV, ε₁ is negative for one polarisation and positive for another, and that is the widest of several such stretches. But to count as hyperbolic it has to be larger in size than ε₂ in both, and no such range is 0.05 eV wide. Within that stretch it comes nearest at 5.08 eV, where ε is −2.0 + 8.9i across c and 1.7 + 9.9i along c."]}, "run_times": {"this_property": ["r²SCAN single point with independent-particle optics (10 atoms, 300 k-points, 75-point k-mesh for the optics, 173 bands, k·p interpolation between the k-points): 96 s on 4 vCPUs (AMD EPYC)."]}}